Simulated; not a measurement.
{"formula": "Ni6SiSe2", "space_group": "I4mm", "property": "a calculation that gave no result", "of": {"calculation": "magnetocrystalline anisotropy", "settings": {"functional": "r2SCAN", "self-consistent": false}}, "method": {"name": "magnetocrystalline anisotropy, for the crystal as relaxed in r²SCAN", "program": "dft"}, "caution": "The crystal's structure or ground state is in some doubt; see the notes after the results.", "structure": {"cell": {"a": 3.551, "c": 18.23}, "sites": [["Ni", "2a", 0, 0, 0], ["Ni", "2a", 0, 0, 0.299], ["Ni", "4b", 0, 0.5, 0.0915], ["Ni", "4b", 0, 0.5, 0.4082], ["Si", "2a", 0, 0, 0.4984], ["Se", "2a", 0, 0, 0.1733], ["Se", "2a", 0, 0, 0.8175]], "relaxed_in": "r²SCAN", "starting_structure": "a calculated one from the Materials Project"}, "ground_state": {"method": "r²SCAN", "program": "dft", "energy_above_hull_meV_per_atom": 52, "magnetic_order": "ferrimagnetic"}, "notes_on_the_results": {"notes": ["The anisotropy is not settled, since the spins' response to spin–orbit coupling comes out unstable. An unstable response may be the method's fault, or the calculated collinear order may be no minimum.", "The remaining notes are on the crystal's structure and ground state.", "DFT often gives a metal weak moments that the real one lacks, so this one's may not be real."]}, "run_times": {"this_calculation": ["r²SCAN single point with force-theorem magnetic anisotropy, stopped by an error, 3 runs (18 atoms, 225 k-points, spin-polarised): 5.9 to 28 min each on 16 vCPUs (AMD EPYC), summing to 56 min."]}}